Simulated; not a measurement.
{"formula": "RuSe2", "space_group": "C2/m", "property": "relaxed structure and formation energy", "method": {"name": "r²SCAN+rVV10", "program": "dft", "known_error": "On layered crystals in our tests, it missed measured formation enthalpies by 0.08 eV per atom and volumes by 1.9% on average. Its competing phases and elements may have used any of our builds. Put on one zero, their energies agreed within 0.13 meV per atom in nine of ten, but about one magnetic run in fifty ended in another state."}, "notes": ["A learned potential took the relaxation's first steps, and DFT finished it. No distortion of lower symmetry was looked for, except any that an order of spins or orbitals brings, so the crystal may be unstable against one.", "The hull is built from a list of measured and predicted phases of these elements, in the same method. Most of those were relaxed by a learned potential and then loosely by DFT, which in a few left the potential's cell as it was.", "In our tests the cohesive energies of 22 transition metals missed by 0.4 eV per atom on average, and a compound carries its elements' errors in proportion.", "A label such as Ru1 counts that element's sites, in the structure's order.", "The formation energy is relative to hcp Ru and trigonal Se."], "caution": "Some of these results are doubtful; see the notes after them.", "structure": {"cell": {"a": 11.501, "b": 7.142, "c": 8.058, "beta": 133.6}, "sites": [["Ru", "4g", 0, 0.2289, 0], ["Ru", "4i", 0.1979, 0, 0.974], ["Se", "4i", 0.0846, 0, 0.2974], ["Se", "4i", 0.5007, 0, 0.2007], ["Se", "8j", 0.2073, 0.2411, 0.7564]], "relaxed_in": "r²SCAN+rVV10", "before_relaxation": {"source": "a calculated one from the Alexandria database", "space_group": "C2/m", "cell": {"a": 11.595, "b": 7.204, "c": 8.421, "beta": 132.32}, "sites": [["Ru", "4g", 0, 0.2278, 0], ["Ru", "4i", 0.1988, 0, 0.9764], ["Se", "4i", 0.0785, 0, 0.282], ["Se", "4i", 0.4955, 0, 0.1875], ["Se", "8j", 0.2121, 0.2399, 0.7697]]}}, "values": {"formation_energy_eV_per_atom": -0.396, "energy_above_hull_meV_per_atom": 154, "cohesive_energy_eV_per_atom": 4.43, "band_gap_eV": 0.0, "states_at_fermi_level_per_eV_per_atom": 0.04, "unenhanced_sommerfeld_coefficient_mJ_per_K2_per_mol_of_atoms": 0.1, "density_g_per_cm3": 7.18, "volume_Å3_per_atom": 19.97, "magnetic_order": "none", "dimensions_of_bonding": 2, "is_polar": false, "nearest_neighbours_Å": {"Ru–Se": 2.35}, "neighbours": {"Ru1": "6 Se (2 at 2.47, 2 at 2.48 and 2 at 2.52 Å) and 2 Ru at 2.92 Å [RuSe₆ octahedron, angles 80 to 104°]", "Ru2": "6 Se at 2.35 to 2.59 Å and 2 Ru at 2.92 Å [RuSe₆ octahedron, angles 79 to 108°]", "Se1": "3 Ru (1 at 2.35 and 2 at 2.48 Å)", "Se2": "3 Ru (2 at 2.52 and 1 at 2.59 Å)", "Se3": "3 Ru (1 at 2.46, 1 at 2.47 and 1 at 2.51 Å)"}, "lowest_mixture_of_other_formulas": [{"formula": "Ru3Se8", "space_group": "R-3", "share_of_atoms": 0.917, "formation_energy_eV_per_atom": -0.377, "structure_is_from": "Alexandria"}, {"formula": "Ru", "share_of_atoms": 0.083}], "energy_above_that_mixture_meV_per_atom": -50}, "measured": ["Measured on RuSe2 (Pa-3): band gap 0.9 eV.", "Measured on RuSe2 (Pa-3): cohesive energy 4.59 eV per atom (heats of formation).", "Measured on RuSe2 (pyrite, Pa-3): density 8.25 g/cm³.", "Measured on RuSe2 (Pa-3): formation enthalpy -170.55 kJ/mol.", "Measured on RuSe2 (Pa-3): formation enthalpy -38.6 kcal/mol (298 K).", "Measured on RuSe2 (pyrite, Pa-3): optical gap 1.0 eV (polycrystal).", "Measured on RuSe2 (Pa-3): volume 17.42 Å³/atom (diffraction).", "Measured on RuSe2 (Pa-3): volume 17.41 Å³/atom (diffraction)."], "notes_on_the_results": {"notes": ["The states at the Fermi level are averaged over about 0.1 eV. Its bands overlap so little that this average may be what gives it most of them, so they and the Sommerfeld coefficient are only rough.", "Through its 6 Se, each Ru shares edges with 6 Ru.", "The strongest bonds, judged by their lengths, form layers, and the shortest contact between those is Se–Se at 3.38 Å.", "The crystal lies 154 meV per atom above another structure of this formula, a measured one (COD 9014395) in space group Pa-3. That structure has a formation energy of −0.550 eV per atom and 17.6 Å³ per atom, and is listed with 12 atoms in its primitive cell. On its own mesh of k-points, that structure's gap is 0.5 eV in r²SCAN+rVV10 (a full calculation, which looks between those k-points, may find it up to 1 eV narrower, or closed).", "No lower state came from starting with parallel spins.", "Any gap is under 0.05 eV, as the valence and conduction bands touch or nearly do. They are at most 0.04 eV apart.", "Its bands, in r²SCAN+rVV10, touch or overlap only slightly, and that functional can close a real gap."]}, "run_times": {"relaxation_and_ground_state": ["The learned potential PET-MAD, first guess at the structure, which DFT may not use (12 atoms): 15 s on 4 vCPUs (Intel Xeon).", "r²SCAN+rVV10 single point (12 atoms, 45 k-points, spin-polarised): 33 s on 4 vCPUs (Intel Xeon).", "r²SCAN+rVV10 single point, 4 runs (12 atoms): from 6 s (192 k-points) to 14 s (144 k-points, spin-polarised, light settings) on 16 vCPUs (Intel Xeon), summing to 42 s.", "r²SCAN+rVV10 relaxation, 2 runs (12 atoms): 12 s (360 k-points, 2 steps) and 17 s (72 k-points, 8 steps) on 16 vCPUs (Intel Xeon).", "r²SCAN+rVV10 single point with band energies, 2 runs (12 atoms, 192 k-points): 17 s (bands at 11 k-points) and 35 s (bands at 242 k-points) on 16 vCPUs (Intel Xeon).", "Together these used 36 vCPU-minutes."]}}